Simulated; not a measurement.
{"formula": "LaNiCuSn2", "space_group": "P4/nmm", "property": "electric field gradients and quadrupole couplings", "method": {"name": "r²SCAN", "program": "our DFT code", "known_error": "In our tests on 74 crystals, 83 quadrupole couplings of various elements lay typically 10% from the measured ones, and within 25% four times in five, though small ones can be far off."}, "notes": ["The gradients are for atoms at rest. Vzz is the tensor's principal value of largest size. A coupling is the size of eQVzz/h, for the isotope's tabulated quadrupole moment Q (Stone, IAEA, INDC(NDS)-0833, 2021). A site's number counts its element's sites in the structure's order.", "Spin–orbit coupling is left out, which can move the gradients at and beside Sn. In our tests it moved some heavy elements' by next to nothing, and Bi's in Bi₂Se₃ by over half.", "The gradient at Ni is less sure than the known error says. In our repeats of gradients over 0.3 × 10²¹ V/m² that passed our other checks, our DFT code's and VASP's sizes differed by over a quarter at 17 of 48 sites of Ni and 12 of 44 of Ir, against 4% of all others."], "caution": "Some of these results are doubtful; see the notes after them.", "values": {"sites": {"La": {"Vzz_1e21_V_per_m2": 5.3, "asymmetry": 0.0, "isotope": "139La", "quadrupole_coupling_size_MHz": 26.4, "highest_NQR_line_MHz": 5.65}, "Ni": {"Vzz_1e21_V_per_m2": -1.68, "asymmetry": 0.0, "isotope": "61Ni", "quadrupole_coupling_size_MHz": 6.57, "highest_NQR_line_MHz": 3.28}, "Cu": {"Vzz_1e21_V_per_m2": -1.55, "asymmetry": 0.0, "Vzz_axis": "along c", "isotope": "63Cu", "quadrupole_coupling_size_MHz": 8.23, "highest_NQR_line_MHz": 4.12}, "Sn1": {"Vzz_1e21_V_per_m2": -13.3, "asymmetry": 0.0}, "Sn2": {"Vzz_1e21_V_per_m2": 1.38, "asymmetry": 0.0}}}, "structure": {"origin_choice": 2, "cell": {"a": 4.467, "c": 10.42}, "sites": [["La", "2c", 0.25, 0.25, 0.2453], ["Ni", "2c", 0.25, 0.25, 0.6229], ["Cu", "2a", 0.75, 0.25, 0], ["Sn", "2b", 0.75, 0.25, 0.5], ["Sn", "2c", 0.25, 0.25, 0.8655]], "relaxed_in": "r²SCAN", "starting_structure": "a calculated one from the Open Quantum Materials Database"}, "ground_state": {"method": "r²SCAN", "program": "our DFT code", "energy_above_hull_meV_per_atom": 0, "magnetic_order": "none"}, "notes_on_the_results": {"notes": ["By Löwdin's projections, Cu's d orbitals hold 9.74 electrons, and dxy + dx²−y² − (dxz + dyz)/2 − dz² is +0.02, with z along the axis of Vzz. These counts move charge from anions to cations, so they compare only between sites with like neighbours, and to about 0.03 electron. A positive imbalance makes Vzz more positive, but uneven p orbitals, which aren't counted, often outweigh it.", "At La, Ni, Sn1 and Sn2, a coarser mesh of k-points may change the gradient by up to a quarter, or by 0.04 × 10²¹ V/m² where it is small."]}, "run_times": {"this_property": ["Our DFT code, r²SCAN single point with electric field gradients (10 atoms, 1,960 k-points): 30 s on 16 vCPUs (AMD EPYC).", "Our DFT code, r²SCAN single point with electric field gradients (10 atoms, 864 k-points): 48 s on 4 vCPUs (AMD EPYC).", "Our DFT code, r²SCAN single point (10 atoms, 432 k-points): 34 s on 4 vCPUs (AMD EPYC).", "Together these used 13 vCPU-minutes."]}}